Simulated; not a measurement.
{"formula": "La2NpPuN6", "space_group": "P2_1/c", "property": "magnetic ground state among collinear orders", "method": {"name": "r²SCAN", "program": "dft", "known_error": "On compounds of Ce, Yb and the actinides in our tests, it told rightly whether a magnet has a net moment or is an antiferromagnet in 29 of 41, and gave moments to 30 of 43 that have no magnetic order."}, "notes": ["The moments are spins alone, and a site's is that within a sphere whose radius is about 0.4 of its atom's shortest bond.", "A label such as N1 counts that element's sites, in the structure's order.", "The values with spin–orbit coupling rest on a further run, with no atom moved and the spins started along c. All the others leave it out. A small change in an actinide's spin doesn't show that the coupling matters little.", "A partly filled 5f shell has several states in r²SCAN, and a calculation can end in one that is up to 0.1 eV per atom above the lowest, with another gap and another ranking of the magnetic orders.", "The moments on neptunium and plutonium are the spins alone, without the orbital moment, which opposes the spin and is usually as large or larger. The real moments on neptunium and plutonium, and their order, may be quite different, or they may vanish.", "r²SCAN puts the filled 5f levels of neptunium and plutonium too high and the empty ones too low, so the real gap may be much wider than r²SCAN's.", "The ground state's two gaps alone don't show whether spin–orbit coupling has inverted the bands.", "With spin–orbit coupling a gap in r²SCAN is usually too narrow, unless the bands are inverted, so it needn't be nearer the real one than the gap without."], "caution": "Some of these results are doubtful; see the notes after them.", "structure": {"cell": {"a": 5.876, "b": 6.05, "c": 10.206, "beta": 123.99}, "sites": [["La", "4e", 0.2612, 0.0462, 0.7556], ["Np", "2a", 0, 0, 0], ["Pu", "2d", 0.5, 0, 0.5], ["N", "4e", 0.1407, 0.0263, 0.2338], ["N", "4e", 0.2889, 0.6847, 0.0482], ["N", "4e", 0.3245, 0.1946, 0.0425]], "relaxed_in": "r²SCAN", "starting_structure": "a calculated one from the Alexandria database"}, "values": {"magnetic_order": "antiferromagnetic", "kind_of_order_is_decided_in_this_method": false, "net_moment_μB_per_formula_unit": 0.0, "site_moments_μB": {"Np": [1.07, -1.07], "Pu": [1.92, -1.92], "N1": [0.06, -0.06], "N2": [0.1, -0.1]}, "with_spin_orbit": {"sizes_of_spin_moments_μB": {"Np": 1.0, "Pu": 1.74}}, "without_it_on_the_same_k_points": {"sizes_of_spin_moments_μB": {"Np": 1.07, "Pu": 1.92}}, "list_of_orders": [{"order": "the ground state's order (spins opposed in all of the Np–Pu pairs at 4.22 Å, none at 4.24 Å and none of the Np–Np pairs at 5.87 Å)", "energy_meV_per_magnetic_atom": -10.6}, {"order": "spins opposed in all of the Np–Pu pairs at 4.22 Å, half at 4.24 Å and none of the Np–Np pairs at 5.87 Å", "energy_meV_per_magnetic_atom": -10.0}, {"order": "Np opposed to Pu (spins opposed in all of the Np–Pu pairs at 4.22 Å, all at 4.24 Å and none of the Np–Np pairs at 5.87 Å)", "energy_meV_per_magnetic_atom": -9.7}, {"order": "parallel spins", "energy_meV_per_magnetic_atom": 0}]}, "ground_state": {"method": "r²SCAN", "program": "dft", "energy_above_hull_meV_per_atom": 13}, "notes_on_the_results": {"notes": ["By their coarse meshes of k-points, the list's energies can be several meV off.", "The magnetic order is undecided, since the lowest states are too close to rank with confidence. One of them has a net moment of 1.0 μB per formula unit, and the values are for another. Spins are opposed in 2/3 of the Np–Pu pairs at 4.22 Å and in none of the Np–Np pairs at 5.88 Å. The spins form alternating (010) layers, 3.0 Å apart. The pairs that N bridges at over 140° are Np–N–Pu at 4.22 Å (150 to 152°), 2/3 opposed.", "This is the lowest state found from 20 collinear starts. The list's distances and energies, per Np or Pu atom, are from rougher runs with fewer k-points, on the structure relaxed from parallel spins. With the two compared states relaxed and with the full k-points, this state lies 11.5 meV per Np or Pu atom below parallel spins. The gap depends on the order: in r²SCAN and on the same k-points, another state, with a net moment of 1.0 μB per formula unit, has a gap that is 0.18 eV narrower. The list leaves out further states, from −4.8 up."]}}